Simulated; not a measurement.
{"formula": "Rb2PbCuF6", "space_group": "I4/m", "property": "Bader charges", "method": {"name": "r²SCAN+U (U = 3 eV on Cu), with Bader's analysis of the density", "program": "our DFT code", "known_error": "In our tests on over 100 crystals, our DFT code's and VASP's mean charges of an element differed by 0.01 e in the median, and by about 0.3 e at most, in perchlorates, where our DFT code's match a calculation with all the electrons."}, "notes": ["A Bader charge is not an oxidation state: in a salt it's usually smaller, and in an alloy it also counts how the atoms share the space.", "Our own script averages the atoms' charges, and gives any maximum of the density on a bond between two like atoms of a non-metal or metalloid to those atoms.", "The values leave out spin–orbit coupling.", "The remaining notes are on the crystal's structure and ground state.", "In our tests on five chlorides and bromides, the gap in r²SCAN with a U was up to 1.5 eV too narrow. We have tested no fluoride, whose gap may be several eV too narrow.", "r²SCAN+U can choose the wrong magnetic order, or give one to a crystal that really has none.", "Where Cu is beyond divalent, the gap and the moments can be false: r²SCAN with a U gave both to LaCuO₃, whose films are paramagnetic metals (Wang et al., arXiv:2504.07369, 2025)."], "structure": {"cell": {"a": 6.052, "c": 9.392}, "sites": [["Rb", "4d", 0, 0.5, 0.25], ["Pb", "2a", 0, 0, 0], ["Cu", "2b", 0, 0, 0.5], ["F", "4e", 0, 0, 0.2549], ["F", "8h", 0.2315, 0.3275, 0]], "relaxed_in": "r²SCAN+U (U = 3 eV on Cu)", "starting_structure": "a calculated one from the Open Quantum Materials Database"}, "values": {"mean_charges_e": {"Rb": 0.9, "Pb": 1.58, "Cu": 1.43, "F": -0.8}, "mean_basin_volumes_Å3": {"Rb": 25.1, "Pb": 20.5, "Cu": 9.1, "F": 15.4}}, "ground_state": {"method": "r²SCAN+U", "program": "our DFT code", "energy_above_hull_meV_per_atom": 37, "magnetic_order": "antiferromagnetic"}, "run_times": {"this_property": ["Our DFT code, r²SCAN+U single point with Bader charges (20 atoms, 108 k-points, spin-polarised): 38 s on 16 vCPUs (Intel Xeon)."]}}